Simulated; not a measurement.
{"what": "The least recoil energy that knocks H off a surface, as in sputtering and in the ion step of plasma atomic layer etching", "surface": "Si(110), with one H on each top Si atom, then modified (added H: 2 in the cell, or 1.6 per nm²)", "kick": "It's given to the H atom, along the outward normal.", "series": "Other records change the material, its ending, the modifier, its coverage, the kicked atoms or the angle.", "method": "Born–Oppenheimer molecular dynamics in plane-wave PAW DFT, with r²SCAN in VASP, a cutoff of 400 eV and no dipole correction. It has a shifted 2×2 mesh, Gaussian smearing of 0.08 eV, whose free energy it follows, and the PAW files H and Si.", "search": "The kicked atoms are given one common velocity, and the rest start still, at 0 K. Velocity Verlet moves them on VASP's forces, with no thermostat and a time step that keeps each move under about 0.1 Å. As bonds stretch, the electrons are solved again from spin-polarised starts, and a lower state is taken. A trial near the threshold then goes back to about where that state became the lower. The energy that it still gains is added to the outward motion of the kicked atoms and their ligands. A trial ends once the leading atom has turned back, or has come clear, with whatever it carries, by 2.5 Å more than the covalent radii's sum and at least 4 Å, or by 0.8 Å less once it's over the whole slab and pulled by under 0.2 eV/Å. One that does neither in 1.6 ps or 700 steps, or that nears the slab's next image, counts as not leaving. One that is clear counts as leaving if it has energy to spare. That is its kinetic energy along the normal, less the binding that remains and the numerical drift of the total energy, of which a hot molecule, or one with atoms that weren't kicked, is charged only its rise's share. The binding comes from the slab and the fragment calculated apart, each neutral and as it stands. Kicks are tried until one that takes it off and one that doesn't lie within 6%. That assumes that a stronger kick never does less, which can fail where the atom runs into others or can take them with it. Where that seemed likely, a weaker kick was tried too.", "limits": "This is one site and one direction, and counts only the first flight. What leaves is taken to be neutral, and the electrons stay in their lowest state that was found. Their total spin is free to change, which a real flight may be too quick for, and would then cost more. There are no vibrations, which would spread the threshold, and no spin–orbit coupling, which would lower it for a heavy open-shell atom. It isn't the ion energy at which sputtering begins, since an ion passes on only part of its energy, and that has to be turned outwards.", "check_against_measurements": "Three thresholds in r²SCAN were checked against electron-beam damage. A threshold's largest part is the energy to free an atom, which was checked by 24 elements' cohesive energies, without zero-point or spin–orbit terms. In r²SCAN those are a mean of 0.36 eV (6%) off, and the differences between elements 0.51 eV (25%), of which 94% have the right sign. The three thresholds meet the marks that were set beforehand, but those differences miss theirs, of 20%, so a comparison between elemental solids is rough. Its bonds to other elements weren't checked.", "slab": "H₂₆Si₆₀, over 125 Å². The slab was cut from the bulk crystal, with 5 atomic layers and an H-capped back. The lowest layer and its H are held. The modified layer is the lowest, in r²SCAN+rVV10 in our DFT code, of those that learned potentials proposed after 4,305 trial structures. A plasma leaves a layer that is less ordered, and often thicker. Its lattice is r²SCAN+rVV10's, from our DFT code. Its free atoms were relaxed in r²SCAN in VASP, to a largest force of 0.02 eV/Å.", "threshold_in_r²SCAN": {"eV": 3.79, "between_eV": [3.698, 3.901], "found": "where the spare energy vanishes, by interpolation", "the_H_leaves_just_above_it_as": "H", "ratio_to_the_frozen_removal_energy": 1.04}, "the_kicked_atoms": {"about": "In r²SCAN, before the kick. Bonds are judged by distance, up to 1.25 times the covalent radii's sum, but none is counted between a compound's cations, and only one for an H on a non-metal. Bader's charges scatter by about 0.1 e between like atoms, and divide a bond between the host's own atoms unreliably.", "kicked_mass_Da": 1.0, "depth_of_the_H_under_the_highest_atom_Å": 0.0, "bonds_to_the_rest_Å": {"H–Si": [1.49]}, "Bader_charges_e": {"the_kicked_H": -0.62, "mean_of_the_atoms_that_hold_it": {"Si": 1.33}}, "the_slab's_gap_on_these_k_points_eV": 2.14}, "frozen_removal_energy": {"about": "The energy to take the kicked atoms far away with every atom frozen, theirs and the slab's, as single points on the r²SCAN structure. The slab and the free atoms are each neutral, and each the lowest that a few starting spins led to. The other methods start from r²SCAN's electronic states, and only rVV10 has long-range dispersion. Nothing relaxes, so it's more than a desorption energy.", "eV": {"r²SCAN": 3.64, "r²SCAN+rVV10": 3.65, "PBEsol": 3.65, "RPBE": 3.5, "HSE06": 3.63}, "the_methods": "agree that it costs energy", "spread_eV": 0.16, "spread_%_of_r²SCAN's": 4.4, "moments_in_r²SCAN_μB": {"free H": 1, "the slab that is left": 1.0}}, "trials_in_r²SCAN": [{"kick_eV": 3.698, "outcome": "H comes clear, but would fall back", "after_fs": 30, "steps_calculated": 39, "highest_rise_Å": 2.36, "kinetic_energy_along_the_normal_eV": 0.0, "binding_that_remains_eV": 0.09, "spare_eV": -0.09, "gained_by_changes_of_spin_state_eV": 0.03, "drift_of_the_total_energy_%_of_the_kick": 0.1}, {"kick_eV": 3.901, "outcome": "H leaves", "after_fs": 20, "steps_calculated": 35, "highest_rise_Å": 2.49, "kinetic_energy_along_the_normal_eV": 0.19, "binding_that_remains_eV": 0.08, "spare_eV": 0.11, "gained_by_changes_of_spin_state_eV": 0.04, "drift_of_the_total_energy_%_of_the_kick": 0.2}, {"kick_eV": 5.396, "outcome": "H leaves", "after_fs": 11, "steps_calculated": 32, "highest_rise_Å": 2.48, "kinetic_energy_along_the_normal_eV": 1.75, "binding_that_remains_eV": 0.08, "spare_eV": 1.67, "gained_by_changes_of_spin_state_eV": 0.01, "drift_of_the_total_energy_%_of_the_kick": 0.1}], "the_slowest_flight_that_left": {"about": "In r²SCAN, after the kick of 3.901 eV. The rise, the kinetic energy and the pull are along the normal, for the centre of mass of the kicked atoms with any ligands that hung on them, less any that have broken away. Their moment is that within the PAW spheres, which hold only part of it.", "columns": ["fs", "rise_Å", "kinetic_energy_eV", "the_cell's_potential_energy_eV", "pull_back_eV_per_Å", "moment_μB"], "rows": [[2.07, 0.53, 2.86, 1.03, 2.85, 0.0], [4.69, 1.05, 1.43, 2.41, 2.49, 0.0], [8.47, 1.56, 0.64, 3.15, 0.94, 0.31], [13.69, 2.04, 0.32, 3.46, 0.42, 0.35]], "hardest_pull_eV_per_Å": 2.87, "at_a_rise_of_Å": 0.62, "as_H_comes_clear": {"angle_from_the_normal_deg": 33, "kinetic_energy_of_its_sideways_motion_eV": 0.08, "kinetic_energy_of_the_slab_eV": 0.04, "largest_move_of_an_atom_of_the_slab_Å": 0.08}}, "least_energy_of_a_particle_that_could_give_the_kick": {"about": "By the kinematics of one elastic head-on collision, from the r²SCAN threshold. They hold only for one direct hit from behind the atom, as by an electron that has crossed a thin foil, and aren't thresholds for a plasma's ions.", "an_ion_eV": {"He": 5.9, "Ne": 20.9, "Ar": 39.5, "Kr": 80.7, "Xe": 125.0}, "an_electron_keV": 1.74}, "tests_of_the_method": {"The frozen removal energy in r²SCAN on a Γ-centred 3×3 mesh": {"eV": 3.64, "difference_eV": 0.0, "difference_%": 0.0}}, "structure": {"about": "In Å, with atoms counted from 0.", "cell": [[11.531, 0.0, 0.0], [0.0, 10.872, 0.0], [0.0, 0.0, 25.4]], "symbols": ["Si", "Si", "Si", "Si", "Si", "Si", "Si", "Si", "Si", "Si", "Si", "Si", "H", "H", "H", "H", "H", "H", "H", "H", "H", "H", "H", "H", "Si", "Si", "Si", "Si", "Si", "Si", "Si", "Si", "Si", "Si", "Si", "Si", "Si", "Si", "Si", "Si", "Si", "Si", "Si", "Si", "Si", "Si", "Si", "Si", "Si", "Si", "Si", "Si", "Si", "Si", "Si", "Si", "Si", "Si", "Si", "Si", "Si", "Si", "Si", "Si", "Si", "Si", "Si", "Si", "Si", "Si", "Si", "Si", "H", "H", "H", "H", "H", "H", "H", "H", "H", "H", "H", "H", "H", "H"], "positions": [[9.609, 4.077, 3.214], [9.609, 9.513, 3.214], [1.922, 4.077, 3.214], [1.922, 9.513, 3.214], [5.766, 4.077, 3.214], [5.766, 9.513, 3.214], [7.687, 0.0, 3.214], [7.687, 5.436, 3.214], [0.0, 0.0, 3.214], [0.0, 5.436, 3.214], [3.844, 0.0, 3.214], [3.844, 5.436, 3.214], [9.609, 3.203, 2.0], [9.609, 8.639, 2.0], [1.922, 3.203, 2.0], [1.922, 8.639, 2.0], [5.766, 3.203, 2.0], [5.766, 8.639, 2.0], [7.687, 0.874, 2.0], [7.687, 6.31, 2.0], [0.0, 0.874, 2.0], [0.0, 6.31, 2.0], [3.844, 0.874, 2.0], [3.844, 6.31, 2.0], [0.001, 6.796, 5.129], [0.001, 1.357, 5.129], [3.84, 6.794, 5.126], [3.842, 1.36, 5.133], [7.692, 6.794, 5.126], [7.69, 1.36, 5.133], [9.613, 2.718, 5.129], [9.61, 8.156, 5.13], [1.919, 2.718, 5.13], [1.922, 8.156, 5.13], [5.766, 2.715, 5.125], [5.766, 8.147, 5.113], [1.925, 9.518, 7.049], [1.914, 4.073, 7.052], [5.767, 9.516, 7.014], [5.767, 4.076, 7.039], [9.608, 9.518, 7.049], [9.619, 4.073, 7.052], [0.001, 5.449, 7.056], [0.001, 0.004, 7.054], [3.839, 5.424, 7.037], [3.846, 0.001, 7.056], [7.695, 5.424, 7.037], [7.687, 0.001, 7.056], [3.858, 1.357, 8.982], [3.836, 6.776, 8.955], [7.677, 1.357, 8.982], [7.698, 6.776, 8.955], [0.002, 1.353, 8.982], [0.002, 6.83, 8.969], [1.942, 8.168, 8.972], [1.927, 2.714, 8.975], [5.767, 8.101, 8.875], [5.767, 2.726, 8.961], [9.592, 8.168, 8.972], [9.608, 2.714, 8.975], [5.767, 4.082, 10.877], [5.768, 10.407, 12.069], [9.621, 4.103, 10.876], [9.573, 9.523, 10.893], [1.913, 4.103, 10.876], [1.962, 9.523, 10.893], [3.744, 11.066, 11.03], [3.847, 5.427, 10.878], [7.791, 11.066, 11.03], [7.687, 5.427, 10.878], [0.002, 10.832, 10.881], [0.002, 5.456, 10.865], [5.767, 3.195, 12.08], [9.654, 3.262, 12.107], [9.587, 8.639, 12.097], [1.881, 3.262, 12.107], [1.948, 8.64, 12.097], [3.857, 6.316, 12.079], [8.309, 1.24, 11.965], [0.002, 0.833, 12.094], [5.768, 8.955, 12.384], [7.678, 6.316, 12.079], [0.002, 6.316, 12.086], [5.768, 11.13, 13.374], [5.767, 8.987, 10.074], [3.226, 12.111, 11.965]], "held_atoms": [0, 1, 2, 3, 4, 5, 6, 7, 8, 9, 10, 11, 12, 13, 14, 15, 16, 17, 18, 19, 20, 21, 22, 23], "kicked_atoms": [83], "direction_of_the_kick": [0, 0, 1], "moves_of_over_0.2_Å_by_the_end_of_the_trial_at_3.901_eV": {"H 83": [0.0, -0.7, 2.49]}}, "run_times": ["r²SCAN relaxation in VASP (86 atoms): 224 s on 32 vCPUs (AMD EPYC).", "single point in VASP (r²SCAN), 7 runs (85 to 86 atoms): 67 to 1,024 s each on 32 vCPUs (AMD EPYC, Intel Xeon).", "single points of a free atom or molecule in VASP, in several spin states (r²SCAN) (1 atoms): 19 s on 16 vCPUs (Intel Xeon).", "a leg of a r²SCAN trajectory in VASP, 3 runs (86 atoms): 2,266 to 4,341 s each on 32 vCPUs (AMD EPYC).", "single points in VASP (r²SCAN, r²SCAN+rVV10, PBEsol, RPBE), 2 runs (85 to 86 atoms): 146 to 199 s each on 32 vCPUs (AMD EPYC, Intel Xeon).", "single points of a free atom or molecule in VASP, in several spin states (r²SCAN, r²SCAN+rVV10, PBEsol, RPBE) (1 atoms): 44 s on 16 vCPUs (Intel Xeon).", "r²SCAN single point in VASP, with Bader's charges by critic2 (86 atoms): 106 s on 32 vCPUs (AMD EPYC).", "single points in VASP (r²SCAN, HSE06), 2 runs (85 to 86 atoms): 988 to 1,658 s each on 32 vCPUs (AMD EPYC).", "single points of a free atom or molecule in VASP, in several spin states (r²SCAN, HSE06) (1 atoms): 64 s on 16 vCPUs (AMD EPYC)."]}